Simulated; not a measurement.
{"formula": "Mg8PdGa2", "space_group": "C2/m", "property": "relaxed structure and formation energy", "method": {"name": "r²SCAN", "program": "dft", "known_error": "On alloys and other crystals with few anions or none in our tests, it missed measured formation enthalpies by 0.05 eV per atom and volumes by 1.5% on average. Its competing phases and elements may have used any of our builds. Put on one zero, their energies agreed within 0.13 meV per atom in nine of ten, but about one magnetic run in fifty ended in another state."}, "notes": ["A learned potential took the relaxation's first steps, and DFT finished it. No distortion of lower symmetry was looked for, except any that an order of spins or orbitals brings, so the crystal may be unstable against one.", "The hull is built from a list of measured and predicted phases of these elements, in the same method. Most of those were relaxed by a learned potential and then loosely by DFT, which in a few left the potential's cell as it was.", "In our tests the cohesive energies of 22 transition metals missed by 0.4 eV per atom on average, and a compound carries its elements' errors in proportion.", "The states at the Fermi level are averaged over about 0.1 eV.", "A label such as Mg1 counts that element's sites, in the structure's order.", "The formation energy is relative to hcp Mg, fcc Pd (ferromagnetic in r²SCAN, unlike the real metal; the moments lower that metal by about 10 meV per Pd atom) and α-Ga.", "Our list of phases has no other structure of this formula, so none was compared."], "structure": {"cell": {"a": 15.504, "b": 4.577, "c": 6.692, "beta": 113.96}, "sites": [["Mg", "4i", 0.0997, 0, 0.4345], ["Mg", "4i", 0.1614, 0, 0.9297], ["Mg", "4i", 0.3133, 0, 0.7362], ["Mg", "4i", 0.4789, 0, 0.2126], ["Pd", "2a", 0, 0, 0], ["Ga", "4i", 0.3204, 0, 0.3239]], "relaxed_in": "r²SCAN", "before_relaxation": {"source": "a calculated one from the Alexandria database", "space_group": "C2/m", "cell": {"a": 15.501, "b": 4.652, "c": 6.754, "beta": 114.24}, "sites": [["Mg", "4i", 0.1014, 0, 0.4319], ["Mg", "4i", 0.1611, 0, 0.927], ["Mg", "4i", 0.3145, 0, 0.7413], ["Mg", "4i", 0.4792, 0, 0.2123], ["Pd", "2a", 0, 0, 0], ["Ga", "4i", 0.3199, 0, 0.3257]]}}, "values": {"formation_energy_eV_per_atom": -0.223, "energy_above_hull_meV_per_atom": 23, "cohesive_energy_eV_per_atom": 2.36, "band_gap_eV": 0.0, "states_at_fermi_level_per_eV_per_atom": 0.29, "unenhanced_sommerfeld_coefficient_mJ_per_K2_per_mol_of_atoms": 0.69, "density_g_per_cm3": 3.37, "volume_Å3_per_atom": 19.73, "magnetic_order": "none", "dimensions_of_bonding": 3, "is_polar": false, "nearest_neighbours_Å": {"Mg–Pd": 2.68, "Mg–Ga": 2.78}, "neighbours": {"Mg1": "1 Pd at 2.68 Å, 2 Ga at 2.79 Å and 6 Mg (2 at 2.95, 1 at 3.05 and 3 at 3.10 Å)", "Mg2": "1 Pd at 2.73 Å, 3 Ga (1 at 2.78 and 2 at 2.93 Å) and 8 Mg at 3.03 to 3.40 Å", "Mg3": "3 Ga (1 at 2.81 and 2 at 3.00 Å) and 8 Mg (4 at 3.10, 3 at 3.11 and 1 at 3.18 Å)", "Mg4": "2 Pd at 2.78 Å, 2 Ga at 2.84 and 3.39 Å and 7 Mg at 2.95 to 3.18 Å", "Pd": "8 Mg (2 at 2.68, 2 at 2.73 and 4 at 2.78 Å) [distorted cube]", "Ga": "10 Mg (9 at 2.78 to 3.00 and 1 at 3.39 Å)"}, "lowest_mixture_of_other_formulas": [{"formula": "Mg5Ga2", "space_group": "Ibam", "share_of_atoms": 0.534, "formation_energy_eV_per_atom": -0.142, "structure_is_from": "the Materials Project"}, {"formula": "Mg26Pd7", "space_group": "Fm-3", "share_of_atoms": 0.29, "formation_energy_eV_per_atom": -0.366, "structure_is_by_analogy": true}, {"formula": "Mg4PdGa", "space_group": "I422", "share_of_atoms": 0.176, "formation_energy_eV_per_atom": -0.362, "structure_is_from": "Alexandria"}], "energy_above_that_mixture_meV_per_atom": 23}, "notes_on_the_results": {"notes": ["The relaxed crystal is itself among the listed phases, one from Alexandria.", "No moments survive from a start with parallel spins."]}, "run_times": {"relaxation_and_ground_state": ["The learned potential PET-MAD, first guess at the structure, which DFT may not use (11 atoms): 13 s on 4 vCPUs (AMD EPYC).", "r²SCAN single point, 2 runs (11 atoms): 8 s (144 k-points, light settings) and 16 s (48 k-points, spin-polarised) on 4 vCPUs (AMD EPYC).", "r²SCAN single point, 2 runs (11 atoms): 7 s (144 k-points, spin-polarised, light settings) and 11 s (432 k-points) on 16 vCPUs (AMD EPYC).", "r²SCAN relaxation, 2 runs (11 atoms): 9 s (200 k-points, 5 steps) and 16 s (432 k-points, 4 steps) on 16 vCPUs (AMD EPYC).", "r²SCAN single point with band energies (11 atoms, 192 k-points, bands at 278 k-points): 10 s on 16 vCPUs (AMD EPYC).", "Together these used 17 vCPU-minutes."]}}